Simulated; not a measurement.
{"formula": "Ni2InS3", "space_group": "Pc", "property": "magnetic moments under pressure", "method": {"name": "r²SCAN, from cells of slightly less and more volume with the shape and atoms relaxed, at 0 K", "program": "dft", "known_error": "In our tests of r²SCAN on three strongly magnetic metals, the net moment's fall with pressure was within 12% of the measured one in two of them, but three times too small in YFe₂, and in 29 crystals whose d ln m/d ln V was 1 or more, another meta-GGA found no magnetic order in half, and typically differed by a factor of two in the rest."}, "notes": ["The remaining notes are on the crystal's structure and ground state.", "r²SCAN can give a metal moments that are too large, or that the real one lacks, and can choose the wrong order."], "caution": "Some of these results are doubtful; see the notes after them.", "structure": {"cell": {"a": 6.529, "b": 11.343, "c": 7.596, "beta": 124.89}, "sites": [["Ni", "2a", 0, 0.0009, 0], ["Ni", "2a", 0.0555, 0.3284, 0.5359], ["Ni", "2a", 0.5147, 0.4906, 0.0112], ["Ni", "2a", 0.5219, 0.1802, 0.996], ["In", "2a", 0.0177, 0.3401, 0.0163], ["In", "2a", 0.5227, 0.1549, 0.5109], ["S", "2a", 0.2501, 0.1552, 0.6432], ["S", "2a", 0.2681, 0.153, 0.108], ["S", "2a", 0.2974, 0.4882, 0.6542], ["S", "2a", 0.7657, 0.3458, 0.615], ["S", "2a", 0.7735, 0.3355, 0.1714], ["S", "2a", 0.7883, 0.0237, 0.1446]], "relaxed_in": "r²SCAN", "starting_structure": "a calculated one from the Open Quantum Materials Database"}, "values": {"log_moment_slope_with_log_volume": 1.22, "hydrostatic_bulk_modulus_GPa": 67.6}, "ground_state": {"method": "r²SCAN", "program": "dft", "energy_above_hull_meV_per_atom": 68, "magnetic_order": "antiferromagnetic"}, "notes_on_the_results": {"notes": ["With 2% less and more volume (steps of 0.02 in ln V), and the shape and atoms relaxed, in the same magnetic order, the pressure changes by +1.39 and −1.31 GPa, which is a bulk modulus of 67.6 GPa. Each 1% of volume changes a by 0.34%, b by 0.36% and c by 0.27%, and the angles too.", "The integral of the spin density's size, which is 0.44 μB per atom, changes by −2.81% when squeezed and by +2.09% when stretched, so d ln m/d ln V is 1.22.", "Its elastic constants didn't settle whether the structure is mechanically stable, and these results are for it with its symmetry kept.", "The remaining notes are on the crystal's structure and ground state.", "The crystal's relaxation began in space group Cc with 12 atoms in the primitive cell, and didn't keep that symmetry.", "The ground state's bands, in r²SCAN, touch or overlap only slightly, and that functional can close a real gap."]}, "run_times": {"this_property": ["r²SCAN relaxation in a fixed cell, 7 runs (48 atoms, 112 k-points, spin-polarised): from 6.0 min (4 steps) to 20 min (5 steps) on 16 vCPUs, summing to 78 min."]}}